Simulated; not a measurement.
{"material": "amorphous WO₃", "defect": "Ce in place of W", "method": "These results are calculated by density functional theory, in the hybrid HSE06 unless a key names another functional. The film is modelled by 6 periodic cells, with no surface, which were chosen from 7 for a low energy and a wide gap. First the learned potential PET-MAD-S 1.6 quenched them from the melt at about 70 K/ps, with springs to keep hot anions from pairing. r²SCAN then aged each by keeping whichever of over 100 local disturbances lowered it, and r²SCAN+rVV10 relaxed it to zero stress. Plain r²SCAN then relaxed its atoms once more. Each site is a random W atom of a cell. The film only relaxes about the defect, and isn't melted or annealed with it, so an impurity that was there during growth may be bonded otherwise. Our plane-wave PAW DFT code relaxed each charge at fixed volume and spin, first in r²SCAN (500 eV) from distorted starts and from the neighbouring charges' structures, and then in HSE06 (450 eV) from the best of those, at Γ. Spin–orbit coupling and zero-point motion are left out. Charged cells have Kumagai and Oba's correction, and vertical levels that of Gake et al., both in our own code, with the film's dielectric constants from perturbation theory in r²SCAN, at Γ in one to three of its cells.", "known_error": "In our tests, mostly on vacancies, H and main-group guests in oxides and nitrides, a site's thermodynamic level in HSE06 moved by 0.05 eV in VASP at the same structures (root mean square), by 0.2 in a cell four times as large, and by 0.2 with 60% more starts, which moved a mean of six sites by 0.1. Most hardly moved, and a few by 1 eV or more. Those starts moved HSE06's vertical levels by 0.4 eV, and formation energies in both HSE06 and r²SCAN by 0.2, apart from two sites in Si₃N₄. Where we compared them, HSE06's gaps of such cells lay from about 1.5 eV under measured ones (SiO₂ and AlN) to about 1 over (Nb₂O₅), so whether a level near an edge is in a real film's gap isn't settled.", "check_against_measurements": "In HSE06, eleven vertical levels in amorphous oxides were 0.9 eV from measured absorption, photoemission and detrapping energies (root mean square), which misses our bar of 0.6, though an absorption also has the attraction that these leave out. The error in a change was 1.2 eV, against 2.1 for predicting none. HSE06's thermodynamic levels in two silicate glasses failed against redox potentials in melts: under 80% of pairs were in order, and changes were worse than predicting none. A melt compensates each charge and these cells don't, and the errors follow the defect's charge, by about 1 eV for each unit.", "definitions": "A level is the Fermi level at which two relaxed charges are equal in energy, whatever barrier lies between them. A vertical level keeps the atoms of its first charge, and has no attraction between electron and hole. Each method's edges are its own highest filled and lowest empty levels of the same cell with nothing added. They can be tail states, and they and the film's own traps can lie on the miscoordinated atoms that a fast quench leaves. U is the level at which a charge gains an electron less that at which it loses one. It is given only at sites where every carrier is on or beside the defect, and the spin on the Ce changes in both steps with no bond between anions made or broken, so its mean needn't be the difference of the mean levels. A carrier counts as spread if under about half of it lies in a sphere of 15 atoms' volume. So small a cell can't hold a shallow, hydrogen-like state. A state with no unpaired electron is spin-restricted. Each method has its own state of each charge, which is the lowest that it found, except that one with a spread carrier has to be 0.7 eV lower to count, and one with a carrier trapped elsewhere 0.5 eV. Charges that weren't tried can be lower, as the film itself can trap further carriers. A bond is any contact within 0.45 Å of the covalent radii's sum that no third atom bridges at over 80°. Formation energies have the Fermi level at the method's own valence edge, and exchange atoms with fcc Ce and bcc W. They leave out what the glass itself gained, where undoing the defect shows a gain. If the Ce held all the change, its formal valence would be the charge plus 6. An atom's spin or share is that in its Voronoi cell.", "charges_tried": ["0", "−1", "−2", "−3"], "site": "4 of 6", "place_angstrom": [1.84, 7.11, 8.4], "bonds_of_the_W_that_was_there_in_r2scan": "O at 1.68, O at 1.83, O at 1.91, O at 1.91, O at 2.16, O at 2.35 Å", "the_host_cells_atoms_by_number_of_bonds_in_r2scan": {"O": {"1": 19, "2": 57, "3": 5}, "W": {"4": 2, "5": 10, "6": 15}}, "structure_before_relaxing_made_from_the_r2scan_host": {"lattice_angstrom": [[11.431, 1.325, -2.055], [1.124, 13.928, 0.415], [-1.978, 0.511, 13.514]], "positions_angstrom": {"O1": [3.2, 6.25, 3.5], "O2": [7.05, 8.84, 0.23], "O3": [9.49, 2.51, 4.41], "O4": [0.54, 2.2, 6.27], "O5": [6.34, 2.39, -1.17], "O6": [10.69, 13.88, 4.27], "O7": [8.64, 14.05, 0.04], "O8": [5.62, 5.25, 11.25], "O9": [0.98, 9.41, 4.62], "O10": [8.27, 1.35, 2.01], "O11": [3.56, 6.27, 8.43], "O12": [8.55, 11.13, 5.32], "O13": [7.26, 13.14, 9.06], "O14": [10.4, 10.38, 7.37], "O15": [6.37, 2.67, 10.23], "O16": [5.33, 1.61, 7.97], "O17": [4.33, 9.61, 0.04], "O18": [4.48, 1.86, 2.09], "O19": [3.82, 9.11, 11.07], "O20": [3.67, 11.25, 3.36], "O21": [5.76, 5.22, 2.84], "O22": [-1.03, 11.6, 11.12], "O23": [11.24, 13.14, 6.63], "O24": [1.69, 2.3, 2.77], "O25": [0.17, 7.89, 0.88], "O26": [0.58, 6.69, 4.61], "O27": [1.44, 10.35, 10.63], "O28": [2.45, 7.39, 6.14], "O29": [1.41, 13.64, 7.34], "O30": [6.01, 12.01, 4.44], "O31": [4.66, 12.46, 0.79], "O32": [6.53, 11.62, 7.15], "O33": [4.87, 10.56, 9.06], "O34": [4.22, 13.76, 3.25], "O35": [3.7, 3.9, 9.62], "O36": [6.01, 10.63, 2.2], "O37": [5.68, 4.47, 7.84], "O38": [2.9, 1.15, 5.2], "O39": [2.17, 9.23, 2.4], "O40": [11.5, 11.4, 4.9], "O41": [1.48, 4.35, 5.12], "O42": [3.83, 5.21, 6.0], "O43": [-1.5, 8.32, 5.34], "O44": [10.07, 16.51, 0.05], "O45": [10.23, 1.67, 7.07], "O46": [4.93, 12.65, 12.96], "O47": [3.14, -0.08, 7.71], "O48": [6.78, 2.59, 3.75], "O49": [1.82, 11.63, 5.4], "O50": [3.94, 4.29, 1.57], "O51": [3.28, 2.9, 7.21], "O52": [2.55, 8.77, 8.72], "O53": [7.66, 11.94, 13.48], "O54": [3.45, 11.89, 10.87], "O55": [3.1, 14.53, 11.92], "O56": [1.32, 12.4, 12.23], "O57": [5.68, 14.54, 10.8], "O58": [2.41, 15.31, 9.29], "O59": [2.36, 11.25, 8.11], "O60": [0.99, 11.76, 2.71], "O61": [1.59, 10.38, 0.25], "O62": [7.95, 1.19, 8.62], "O63": [6.45, 11.77, 10.97], "O64": [7.92, 1.33, 5.91], "O65": [0.25, 7.52, 7.42], "O66": [6.55, 3.11, 1.23], "O67": [6.94, -0.07, 11.0], "O68": [8.9, 12.85, 7.01], "O69": [6.73, 13.31, 2.24], "O70": [5.19, 7.74, 2.18], "O71": [1.44, 5.14, 7.63], "O72": [2.03, 8.49, -1.16], "O73": [3.29, 6.58, 13.56], "O74": [4.15, 3.15, 4.1], "O75": [2.82, 6.93, 0.98], "O76": [1.2, 6.7, 9.9], "O77": [-1.05, 4.84, 6.06], "O78": [6.34, 14.09, 6.29], "O79": [-0.59, 3.18, 8.2], "O80": [7.76, 10.2, 9.12], "O81": [8.13, 13.72, 4.56], "W82": [-0.1, 1.39, 7.91], "W83": [6.54, 11.37, 9.06], "W84": [9.46, 15.22, 4.28], "W85": [5.48, 3.41, 2.76], "W86": [1.13, 11.89, 7.05], "W87": [3.16, 12.92, 12.4], "W88": [1.75, 8.44, 0.72], "W89": [5.01, 3.72, 10.87], "W90": [3.12, 1.65, 3.37], "W91": [6.05, 0.86, 9.54], "W92": [7.59, 1.82, 0.3], "W93": [2.4, 5.95, 5.01], "W94": [10.13, 11.55, 6.18], "W95": [0.28, 10.89, 12.04], "W96": [0.15, 8.14, 5.63], "W97": [5.65, 9.17, 1.14], "W98": [6.77, 12.91, 12.43], "W99": [3.19, 10.18, 9.94], "W100": [3.9, 1.12, 6.79], "W101": [1.99, 10.71, 3.57], "W102": [5.31, 12.41, 2.5], "W103": [9.91, 14.45, 7.63], "W104": [0.3, 4.03, 6.68], "W105": [4.0, 4.58, 7.75], "W106": [4.41, 6.02, 1.5], "W107": [7.2, 12.54, 5.62], "Ce108": [1.84, 7.11, 8.4]}}, "gap_in_hse06_ev": 3.85, "gap_in_r2scan_ev": 2.79, "levels": [{"charges": "0/−1", "above_valence_edge_in_hse06_ev": 2.42, "below_conduction_edge_in_hse06_ev": 1.44, "above_valence_edge_in_r2scan_ev": 1.48, "notes_on_hse06": ["Here the spin changes on the atoms beside the Ce, and hardly on the Ce itself."]}, {"charges": "−1/−2", "above_valence_edge_in_hse06_ev": 1.18, "below_conduction_edge_in_hse06_ev": 2.67, "above_valence_edge_in_r2scan_ev": 0.54, "notes_on_hse06": ["Here the spin changes on the atoms beside the Ce, and hardly on the Ce itself."]}, {"charges": "−2/−3", "above_valence_edge_in_hse06_ev": 3.16, "below_conduction_edge_in_hse06_ev": 0.69, "above_valence_edge_in_r2scan_ev": 2.67}, {"charges": "0/−2", "above_valence_edge_in_hse06_ev": 1.8, "below_conduction_edge_in_hse06_ev": 2.05, "above_valence_edge_in_r2scan_ev": 1.01}], "vertical_levels": [{"from_charge": "0", "to_charge": "−1", "above_valence_edge_in_hse06_ev": 3.46, "below_conduction_edge_in_hse06_ev": 0.39}, {"from_charge": "−1", "to_charge": "−2", "above_valence_edge_in_hse06_ev": 2.96, "below_conduction_edge_in_hse06_ev": 0.89}, {"from_charge": "−2", "to_charge": "−3", "above_valence_edge_in_hse06_ev": 4.29, "below_conduction_edge_in_hse06_ev": -0.43, "notes_on_hse06": ["Here it lies within the conduction band."]}, {"from_charge": "−3", "to_charge": "−2", "above_valence_edge_in_hse06_ev": 1.91, "below_conduction_edge_in_hse06_ev": 1.94}], "states_in_hse06": [{"charge": "0", "unpaired_electrons": 0, "carriers": "on or beside the defect", "lowest_of_the_charges_tried_at_fermi_levels": "below 1.80 eV", "formation_energy_in_r2scan_ev": -0.76, "bonds_of_the_added_Ce": "O at 2.15, O at 2.20, O at 2.25, O at 2.25, O at 2.27, O at 2.59, O at 2.96 Å", "new_bonds_between_anions": ["O41–O71 at 1.44 Å"], "other_minima": [{"uncorrected_energy_over_this_in_hse06_ev": 1.02, "unpaired_electrons": 0}, {"uncorrected_energy_over_this_in_hse06_ev": 1.2, "unpaired_electrons": 0}], "unpaired_electrons_tried_in_either_method": [0, 2], "starts": {"HSE06": 3, "r²SCAN": 26}, "largest_force_ev_per_angstrom": 0.031, "relaxed_positions_of_atoms_that_moved_over_0.15_angstrom": {"O4": [0.18, 2.65, 6.57], "O5": [6.52, 2.53, -1.22], "O8": [5.78, 5.32, 11.1], "O9": [0.47, 9.64, 4.34], "O11": [2.69, 6.06, 8.3], "O12": [8.68, 11.15, 5.23], "O14": [10.68, 10.18, 7.07], "O17": [4.27, 9.52, 0.16], "O26": [0.59, 6.7, 3.88], "O28": [2.1, 7.49, 5.89], "O29": [1.34, 13.78, 7.34], "O32": [6.65, 11.49, 7.19], "O37": [5.41, 5.1, 7.84], "O40": [11.63, 11.51, 4.94], "O41": [1.26, 4.37, 4.85], "O42": [3.53, 5.28, 5.94], "O43": [-1.91, 8.09, 3.97], "O44": [10.17, 16.57, 0.19], "O47": [3.04, 0.14, 7.78], "O52": [2.48, 8.91, 8.74], "O58": [2.24, 15.57, 9.32], "O59": [2.43, 11.43, 8.09], "O60": [1.13, 11.91, 2.62], "O65": [-0.57, 7.74, 6.39], "O70": [5.31, 7.64, 2.15], "O71": [0.78, 5.01, 6.05], "O76": [-0.17, 5.65, 8.24], "O77": [-2.07, 4.66, 6.36], "O78": [6.23, 13.94, 6.36], "O79": [-1.27, 3.0, 8.5], "W89": [5.1, 3.81, 10.77], "W93": [2.24, 6.01, 4.8], "W96": [-0.36, 8.05, 4.63], "W104": [-0.7, 4.25, 7.24], "W105": [3.77, 4.73, 7.72], "Ce108": [1.08, 7.51, 7.9]}}, {"charge": "−1", "unpaired_electrons": 1, "carriers": "on or beside the defect", "formation_energy_in_r2scan_ev": 0.72, "correction_included_in_hse06_ev": -0.09, "bonds_of_the_added_Ce": "O at 2.14, O at 2.20, O at 2.31, O at 2.32, O at 2.32, O at 2.36, O at 2.71 Å", "atoms_with_most_spin": [{"atom": "O28", "spin": 0.76, "from_the_added_atom_angstrom": 2.4, "bonds": "W at 2.26, W at 2.33, Ce at 2.36 Å"}, {"atom": "O26", "spin": 0.24, "from_the_added_atom_angstrom": 3.8, "bonds": "W at 1.86, W at 1.98 Å"}], "other_minima": [{"uncorrected_energy_over_this_in_hse06_ev": -0.13, "unpaired_electrons": 1, "carriers": "some trapped elsewhere in the film"}, {"uncorrected_energy_over_this_in_hse06_ev": 0.06, "unpaired_electrons": 1}, {"uncorrected_energy_over_this_in_hse06_ev": 0.44, "unpaired_electrons": 1}], "unpaired_electrons_tried_in_either_method": [1], "starts": {"HSE06": 6, "r²SCAN": 18}, "largest_force_ev_per_angstrom": 0.024, "relaxed_positions_of_atoms_that_moved_over_0.15_angstrom": {"O1": [2.78, 6.3, 3.61], "O2": [6.94, 8.46, 0.43], "O4": [0.12, 2.9, 6.72], "O5": [6.44, 2.61, -1.21], "O6": [10.72, 14.03, 4.14], "O7": [8.69, 14.25, -0.01], "O8": [5.72, 5.34, 10.98], "O9": [0.67, 9.8, 4.29], "O10": [8.12, 1.42, 2.02], "O11": [2.6, 5.86, 8.56], "O14": [10.81, 10.41, 7.39], "O17": [4.3, 9.45, 0.21], "O20": [3.81, 11.12, 3.44], "O21": [5.53, 5.14, 3.02], "O22": [-0.89, 11.6, 11.05], "O23": [11.26, 13.06, 6.44], "O24": [1.59, 1.97, 2.77], "O25": [0.07, 8.03, 0.9], "O26": [0.13, 7.05, 4.61], "O27": [1.54, 10.32, 10.74], "O28": [1.64, 7.69, 6.13], "O29": [1.35, 13.84, 7.28], "O30": [6.13, 11.88, 4.49], "O31": [4.82, 12.36, 0.82], "O34": [4.35, 13.59, 3.31], "O35": [3.81, 3.82, 9.53], "O36": [6.1, 10.48, 2.25], "O37": [5.24, 5.06, 7.59], "O38": [2.81, 1.0, 5.24], "O40": [11.51, 11.62, 4.62], "O41": [0.97, 4.42, 4.24], "O42": [3.03, 5.21, 6.03], "O43": [-1.86, 8.95, 4.73], "O44": [10.05, 16.73, 0.24], "O46": [5.03, 12.79, 12.93], "O49": [1.86, 11.78, 5.31], "O50": [3.68, 4.26, 1.77], "O53": [7.75, 12.16, 13.47], "O56": [1.39, 12.33, 12.37], "O58": [2.3, 15.52, 9.25], "O59": [2.38, 11.39, 7.99], "O60": [1.38, 12.08, 2.53], "O65": [-0.78, 8.2, 7.14], "O66": [6.38, 3.13, 1.27], "O68": [9.04, 12.68, 6.99], "O69": [6.86, 13.16, 2.3], "O70": [4.99, 7.67, 2.44], "O71": [0.49, 5.49, 6.74], "O73": [3.02, 6.56, 13.82], "O74": [4.03, 2.97, 4.17], "O75": [2.62, 6.95, 1.11], "O76": [-0.51, 5.62, 9.01], "O77": [-2.25, 4.84, 6.89], "O79": [-1.24, 2.9, 8.73], "W82": [-0.21, 1.53, 7.9], "W85": [5.33, 3.34, 2.84], "W86": [1.16, 12.04, 6.95], "W89": [5.12, 3.78, 10.75], "W90": [3.06, 1.45, 3.39], "W92": [7.54, 1.98, 0.32], "W93": [1.66, 5.82, 4.86], "W94": [10.26, 11.38, 6.1], "W96": [-0.31, 8.7, 5.33], "W97": [5.59, 8.97, 1.31], "W98": [6.84, 13.09, 12.41], "W99": [3.22, 9.99, 9.92], "W101": [2.06, 10.89, 3.49], "W102": [5.45, 12.27, 2.52], "W104": [-0.8, 4.44, 7.65], "W105": [3.62, 4.62, 7.67], "W106": [4.14, 5.98, 1.76], "Ce108": [0.91, 7.15, 8.31]}}, {"charge": "−2", "unpaired_electrons": 0, "lowest_of_the_charges_tried_at_fermi_levels": "above 1.80 eV and below 3.16 eV", "formation_energy_in_r2scan_ev": 1.26, "correction_included_in_hse06_ev": -0.02, "bonds_of_the_added_Ce": "O at 2.05, O at 2.18, O at 2.31, O at 2.34, O at 2.38, O at 2.38, O at 2.82 Å", "other_minima": [{"uncorrected_energy_over_this_in_hse06_ev": 0.12, "unpaired_electrons": 0}], "unpaired_electrons_tried_in_either_method": [0, 2], "starts": {"HSE06": 4, "r²SCAN": 15}, "largest_force_ev_per_angstrom": 0.038, "relaxed_positions_of_atoms_that_moved_over_0.15_angstrom": {"O1": [2.72, 6.36, 3.63], "O2": [6.94, 8.38, 0.53], "O3": [9.36, 2.56, 4.35], "O4": [0.12, 2.86, 6.72], "O5": [6.42, 2.67, -1.23], "O6": [10.7, 13.99, 4.12], "O7": [8.66, 14.3, -0.03], "O8": [5.72, 5.37, 10.91], "O9": [0.81, 9.68, 4.38], "O10": [8.09, 1.43, 2.0], "O11": [2.59, 5.78, 8.57], "O14": [10.78, 10.42, 7.38], "O15": [6.49, 2.72, 10.15], "O17": [4.32, 9.4, 0.23], "O18": [4.33, 1.8, 2.11], "O19": [3.93, 9.02, 11.16], "O20": [3.8, 11.1, 3.44], "O21": [5.48, 5.12, 3.08], "O22": [-0.9, 11.59, 11.04], "O23": [11.24, 13.06, 6.44], "O24": [1.56, 1.94, 2.8], "O25": [0.03, 8.07, 0.87], "O26": [-0.02, 6.98, 4.4], "O27": [1.56, 10.32, 10.75], "O28": [1.53, 7.62, 6.25], "O29": [1.33, 13.8, 7.3], "O30": [6.1, 11.88, 4.5], "O31": [4.8, 12.32, 0.83], "O34": [4.32, 13.57, 3.29], "O35": [3.87, 3.78, 9.47], "O36": [6.1, 10.45, 2.26], "O37": [5.21, 5.09, 7.51], "O38": [2.79, 0.94, 5.24], "O40": [11.56, 11.58, 4.67], "O41": [0.94, 4.42, 4.2], "O42": [2.95, 5.22, 6.0], "O43": [-1.78, 9.01, 4.74], "O44": [10.01, 16.79, 0.25], "O45": [10.26, 1.5, 7.07], "O46": [5.02, 12.82, 12.94], "O48": [6.63, 2.55, 3.8], "O49": [1.88, 11.76, 5.33], "O50": [3.61, 4.26, 1.84], "O53": [7.73, 12.21, 13.48], "O56": [1.38, 12.33, 12.37], "O58": [2.31, 15.5, 9.25], "O59": [2.4, 11.38, 8.02], "O60": [1.31, 12.03, 2.6], "O65": [-0.87, 8.2, 7.12], "O66": [6.32, 3.14, 1.28], "O67": [6.99, 0.06, 10.95], "O68": [9.02, 12.67, 6.96], "O69": [6.84, 13.15, 2.3], "O70": [4.93, 7.67, 2.52], "O71": [0.4, 5.42, 6.65], "O73": [2.97, 6.57, 13.91], "O74": [4.01, 2.92, 4.2], "O75": [2.56, 6.94, 1.13], "O76": [-0.51, 5.6, 8.98], "O77": [-2.33, 4.81, 6.95], "O79": [-1.25, 2.86, 8.72], "W82": [-0.2, 1.51, 7.89], "W85": [5.3, 3.33, 2.87], "W89": [5.13, 3.8, 10.72], "W90": [3.03, 1.42, 3.4], "W92": [7.5, 2.02, 0.31], "W93": [1.53, 5.86, 4.84], "W94": [10.24, 11.37, 6.07], "W96": [-0.27, 8.56, 5.33], "W97": [5.58, 8.93, 1.37], "W98": [6.83, 13.12, 12.4], "W99": [3.26, 9.99, 9.97], "W101": [2.05, 10.84, 3.52], "W102": [5.43, 12.24, 2.52], "W104": [-0.84, 4.43, 7.65], "W105": [3.59, 4.62, 7.59], "W106": [4.06, 5.99, 1.84], "Ce108": [0.96, 7.17, 8.16]}}, {"charge": "−3", "unpaired_electrons": 1, "carriers": "on or beside the defect", "lowest_of_the_charges_tried_at_fermi_levels": "above 3.16 eV", "formation_energy_in_r2scan_ev": 3.93, "correction_included_in_hse06_ev": 0.17, "bonds_of_the_added_Ce": "O at 2.29, O at 2.31, O at 2.41, O at 2.42, O at 2.47, O at 2.50, O at 2.75 Å", "atoms_with_most_spin": [{"atom": "Ce108", "spin": 0.99}], "unpaired_electrons_tried_in_either_method": [1], "starts": {"HSE06": 2, "r²SCAN": 12}, "largest_force_ev_per_angstrom": 0.037, "relaxed_positions_of_atoms_that_moved_over_0.15_angstrom": {"O1": [2.71, 6.34, 3.63], "O2": [6.93, 8.33, 0.6], "O3": [9.36, 2.57, 4.28], "O4": [0.16, 2.82, 6.71], "O5": [6.42, 2.69, -1.24], "O6": [10.68, 13.97, 4.1], "O7": [8.64, 14.3, -0.04], "O8": [5.78, 5.36, 10.88], "O9": [0.67, 9.76, 4.3], "O10": [8.06, 1.42, 1.99], "O11": [2.6, 5.69, 8.65], "O14": [10.74, 10.44, 7.38], "O15": [6.56, 2.69, 10.18], "O17": [4.31, 9.36, 0.25], "O18": [4.31, 1.78, 2.12], "O19": [3.98, 9.03, 11.22], "O20": [3.77, 11.07, 3.43], "O21": [5.44, 5.11, 3.1], "O22": [-0.9, 11.56, 11.02], "O23": [11.24, 13.03, 6.42], "O24": [1.53, 1.94, 2.84], "O25": [0.0, 8.08, 0.84], "O26": [-0.06, 7.0, 4.27], "O27": [1.58, 10.29, 10.76], "O28": [1.42, 7.61, 6.11], "O29": [1.32, 13.77, 7.3], "O31": [4.78, 12.29, 0.83], "O34": [4.27, 13.56, 3.27], "O35": [3.98, 3.72, 9.45], "O36": [6.07, 10.43, 2.28], "O37": [5.18, 5.18, 7.49], "O38": [2.81, 0.91, 5.24], "O40": [11.59, 11.58, 4.65], "O41": [0.85, 4.48, 4.22], "O42": [2.88, 5.23, 6.02], "O43": [-1.84, 8.91, 4.75], "O44": [10.0, 16.79, 0.25], "O45": [10.29, 1.44, 7.08], "O46": [5.01, 12.83, 12.94], "O48": [6.61, 2.54, 3.79], "O49": [1.88, 11.75, 5.32], "O50": [3.59, 4.25, 1.83], "O52": [2.67, 8.78, 8.89], "O53": [7.72, 12.21, 13.5], "O56": [1.38, 12.31, 12.36], "O58": [2.31, 15.5, 9.28], "O59": [2.42, 11.37, 8.0], "O60": [1.3, 12.05, 2.57], "O64": [7.99, 1.2, 5.84], "O65": [-0.93, 8.26, 7.11], "O66": [6.29, 3.14, 1.27], "O68": [9.01, 12.67, 6.93], "O69": [6.8, 13.12, 2.3], "O70": [4.89, 7.67, 2.58], "O71": [0.3, 5.41, 6.64], "O73": [2.92, 6.63, 13.97], "O74": [3.99, 2.9, 4.2], "O75": [2.5, 6.92, 1.15], "O76": [-0.69, 5.46, 9.0], "O77": [-2.41, 4.72, 6.89], "O79": [-1.31, 2.76, 8.68], "W85": [5.28, 3.32, 2.87], "W89": [5.19, 3.78, 10.72], "W90": [3.02, 1.4, 3.42], "W92": [7.48, 2.02, 0.3], "W93": [1.47, 5.92, 4.85], "W94": [10.23, 11.34, 6.02], "W96": [-0.27, 8.54, 5.29], "W97": [5.55, 8.89, 1.41], "W98": [6.83, 13.1, 12.39], "W99": [3.31, 9.98, 10.01], "W101": [2.01, 10.85, 3.51], "W102": [5.4, 12.21, 2.54], "W103": [9.98, 14.32, 7.57], "W104": [-0.91, 4.39, 7.6], "W105": [3.57, 4.64, 7.59], "W106": [4.0, 5.98, 1.89], "Ce108": [0.87, 7.16, 8.28]}}]}